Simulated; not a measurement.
{"series": "On fluorides and fluorinated surfaces, SiH₂Cl₂ hands one Cl to a metal atom, and leaves with one of the surface's halogen atoms", "what_changes": "the surface", "about": "These values are gathered from the members' own records, and the series may have further members that aren't given here. A pair of members is compared in the methods that have both. The methods disagree on it if two put it in opposite orders, each by more than any stated margin, and it's otherwise too close to tell if one is within that margin. Signs are counted likewise. A percentage is null where the mean size is within the margin. Agreement between methods doesn't show that they're right.", "quantities": [{"quantity": "the barrier from the lowest earlier minimum on the surface to the saddle, in eV", "methods_and_checks": ["A model of a step in thermal atomic layer etching. Materials and reagents are varied systematically, so this pair needn't be a known or workable etch. A star marks what is bound to the surface. Each gas is the one written molecule, though some would condense or form dimers, as those of Al and Ga do strongly. Plane-wave PAW DFT on slabs in the DFT code, with no zero-point terms. A learned potential proposed the structures, r²SCAN+rVV10 converged them, and any other method is a single point on those. This sort missed our check against the temperatures at which chlorosilanes begin to exchange Cl for F on fluoride powders, which tests only an order. Over 14 cases, the path's highest point over the free reagent in r²SCAN+rVV10 put 16 of 22 like pairs (73%) in the measured order, where the mark was 75% and chance gives 50%. No other reagent or sort of surface was tested. Si(CH₃)₄, which doesn't react, lay above SiCl₄ on 5 of the 5 fluorides that have both values, where the mark was 5 of 6. No single step's measured barrier was found. RPBE has no dispersion term, so can put a state that dispersion binds, as it does a large adsorbed molecule, far too high. The methods' agreement is therefore also counted without it. A search with twice the effort and another seed led DFT to a highest saddle or a product over 0.1 eV lower in 8 of 28 repeated cases (by up to 1.19 eV), and to another sort of outcome in 3. On bare oxides alone, it found a lower one in 4 of 7. "], "members": [{"member": "LiF(100)", "note": "F* + SiH₂Cl₂ → Cl* + SiH₂FCl. Si goes to a bridging F of the same Li atom. The Si–F bond forms before the path's start. A rough scan in DFT found no higher saddle on the way into that adduct. No path was converged up to one of its minima, so a higher saddle may lie there. In r²SCAN+rVV10 another proposed path, which the kept run didn't follow, has a saddle 0.4 eV lower. Its own record lists a doubt. Its saddle is very loose, or another motion's.", "r²SCAN+rVV10": 1.05, "HSE06-D3(BJ)": 1.0, "rev-vdW-DF2": 1.05, "RPBE": 1.08, "ωB97M-V": 1.07}, {"member": "fluorinated wurtzite ZnO(10-10), with 11.9 F per nm²", "note": "F* + SiH₂Cl₂ → Cl* + SiH₂FCl. Si goes to a bridging F of the same Zn atom. It's on the prepared surface, which can rebuild to a lower form.", "r²SCAN+rVV10": 0.43, "HSE06-D3(BJ)": 0.49, "rev-vdW-DF2": 0.49, "RPBE": 0.63, "ωB97M-V": 0.48}, {"member": "fluorinated α-Al₂O₃(0001), with 15.3 F per nm²", "note": "F* + SiH₂Cl₂ → Cl* + SiH₂FCl. Si goes to a bridging F of the same Al atom. The path also pulls the metal atom from its site. Its path ends far above the lowest product."}, {"member": "fluorinated β-Ga₂O₃(010), with 11.6 F per nm²", "note": "F* + SiH₂Cl₂ → Cl* + SiH₂FCl. Si goes to a terminal F that isn't bonded to that Ga atom. The Si–F bond forms before the path's start. Any barrier on the way into that adduct is unknown. Once the gas had left, the ligand moved to another atom. It's on the prepared surface, which can rebuild to a lower form. Its own record lists a doubt.", "r²SCAN+rVV10": 0.1, "HSE06-D3(BJ)": 0.07, "rev-vdW-DF2": 0.07, "RPBE": -0.03, "ωB97M-V": 0.06}], "agreement": {"margin": 0.03, "all methods but RPBE": {"on_each_member's_sign": {"agree": 3, "disagree": 0}, "on_each_pair's_order": {"agree": 3, "disagree": 0}}, "all methods": {"on_each_member's_sign": {"agree": 2, "disagree": 0, "too_close_to_tell": 1}, "on_each_pair's_order": {"agree": 3, "disagree": 0}}, "HSE06-D3(BJ) against r²SCAN+rVV10": {"on_each_member's_sign": {"agree": 3, "disagree": 0}, "on_each_pair's_order": {"agree": 3, "disagree": 0}, "mean_difference": -0.00667, "mean_absolute_difference_as_percent_of_the_mean_size": 8.9, "mean_absolute_difference_in_changes_between_members_as_percent_of_their_mean_size": 11.6}, "rev-vdW-DF2 against r²SCAN+rVV10": {"on_each_member's_sign": {"agree": 3, "disagree": 0}, "on_each_pair's_order": {"agree": 3, "disagree": 0}, "mean_difference": 0.01, "mean_absolute_difference_as_percent_of_the_mean_size": 5.7, "mean_absolute_difference_in_changes_between_members_as_percent_of_their_mean_size": 9.5}, "ωB97M-V against r²SCAN+rVV10": {"on_each_member's_sign": {"agree": 3, "disagree": 0}, "on_each_pair's_order": {"agree": 3, "disagree": 0}, "mean_difference": 0.01, "mean_absolute_difference_as_percent_of_the_mean_size": 7.0, "mean_absolute_difference_in_changes_between_members_as_percent_of_their_mean_size": 9.5}, "RPBE against r²SCAN+rVV10": {"on_each_member's_sign": {"agree": 2, "disagree": 0, "too_close_to_tell": 1}, "on_each_pair's_order": {"agree": 3, "disagree": 0}, "mean_difference": 0.0333, "mean_absolute_difference_as_percent_of_the_mean_size": 22.8, "mean_absolute_difference_in_changes_between_members_as_percent_of_their_mean_size": 34.7}}}, {"quantity": "the largest rise on the whole way from the reactants to the products, any desorption included, in eV", "methods_and_checks": ["A model of a step in thermal atomic layer etching. Materials and reagents are varied systematically, so this pair needn't be a known or workable etch. A star marks what is bound to the surface. Each gas is the one written molecule, though some would condense or form dimers, as those of Al and Ga do strongly. Plane-wave PAW DFT on slabs in the DFT code, with no zero-point terms. A learned potential proposed the structures, r²SCAN+rVV10 converged them, and any other method is a single point on those. This sort missed our check against the temperatures at which chlorosilanes begin to exchange Cl for F on fluoride powders, which tests only an order. Over 14 cases, the path's highest point over the free reagent in r²SCAN+rVV10 put 16 of 22 like pairs (73%) in the measured order, where the mark was 75% and chance gives 50%. No other reagent or sort of surface was tested. Si(CH₃)₄, which doesn't react, lay above SiCl₄ on 5 of the 5 fluorides that have both values, where the mark was 5 of 6. No single step's measured barrier was found. RPBE has no dispersion term, so can put a state that dispersion binds, as it does a large adsorbed molecule, far too high. The methods' agreement is therefore also counted without it. A search with twice the effort and another seed led DFT to a highest saddle or a product over 0.1 eV lower in 8 of 28 repeated cases (by up to 1.19 eV), and to another sort of outcome in 3. On bare oxides alone, it found a lower one in 4 of 7. "], "members": [{"member": "LiF(100)", "note": "F* + SiH₂Cl₂ → Cl* + SiH₂FCl. Si goes to a bridging F of the same Li atom. The Si–F bond forms before the path's start. A rough scan in DFT found no higher saddle on the way into that adduct. No path was converged up to one of its minima, so a higher saddle may lie there. In r²SCAN+rVV10 another proposed path, which the kept run didn't follow, has a saddle 0.4 eV lower. Its own record lists a doubt. Its saddle is very loose, or another motion's.", "r²SCAN+rVV10": 1.05, "HSE06-D3(BJ)": 1.0, "rev-vdW-DF2": 1.05, "RPBE": 1.28, "ωB97M-V": 1.07}, {"member": "fluorinated wurtzite ZnO(10-10), with 11.9 F per nm²", "note": "F* + SiH₂Cl₂ → Cl* + SiH₂FCl. Si goes to a bridging F of the same Zn atom. It's on the prepared surface, which can rebuild to a lower form.", "r²SCAN+rVV10": 0.63, "HSE06-D3(BJ)": 0.55, "rev-vdW-DF2": 0.49, "RPBE": 1.01, "ωB97M-V": 0.61}, {"member": "fluorinated α-Al₂O₃(0001), with 15.3 F per nm²", "note": "F* + SiH₂Cl₂ → Cl* + SiH₂FCl. Si goes to a bridging F of the same Al atom. The path also pulls the metal atom from its site. Its path ends far above the lowest product."}, {"member": "fluorinated β-Ga₂O₃(010), with 11.6 F per nm²", "note": "F* + SiH₂Cl₂ → Cl* + SiH₂FCl. Si goes to a terminal F that isn't bonded to that Ga atom. The Si–F bond forms before the path's start. Any barrier on the way into that adduct is unknown. Once the gas had left, the ligand moved to another atom. It's on the prepared surface, which can rebuild to a lower form. In r²SCAN+rVV10 it is the leaving molecule's desorption (with any later settling of the surface), after the exchange, from the most strongly bound state that a separate search found, into which no path was calculated. Along the path alone it's 0.17 eV. Its own record lists a doubt.", "r²SCAN+rVV10": 0.96, "HSE06-D3(BJ)": 0.89, "rev-vdW-DF2": 0.71, "RPBE": 0.58, "ωB97M-V": 0.95}], "agreement": {"margin": 0.03, "all methods but RPBE": {"on_each_member's_sign": {"agree": 3, "disagree": 0}, "on_each_pair's_order": {"agree": 3, "disagree": 0}}, "all methods": {"on_each_member's_sign": {"agree": 3, "disagree": 0}, "on_each_pair's_order": {"agree": 2, "disagree": 1}}, "HSE06-D3(BJ) against r²SCAN+rVV10": {"on_each_member's_sign": {"agree": 3, "disagree": 0}, "on_each_pair's_order": {"agree": 3, "disagree": 0}, "mean_difference": -0.0667, "mean_absolute_difference_as_percent_of_the_mean_size": 7.6, "mean_absolute_difference_in_changes_between_members_as_percent_of_their_mean_size": 7.1}, "rev-vdW-DF2 against r²SCAN+rVV10": {"on_each_member's_sign": {"agree": 3, "disagree": 0}, "on_each_pair's_order": {"agree": 3, "disagree": 0}, "mean_difference": -0.13, "mean_absolute_difference_as_percent_of_the_mean_size": 14.8, "mean_absolute_difference_in_changes_between_members_as_percent_of_their_mean_size": 59.5}, "ωB97M-V against r²SCAN+rVV10": {"on_each_member's_sign": {"agree": 3, "disagree": 0}, "on_each_pair's_order": {"agree": 3, "disagree": 0}, "mean_difference": -0.00333, "mean_absolute_difference_as_percent_of_the_mean_size": 1.9, "mean_absolute_difference_in_changes_between_members_as_percent_of_their_mean_size": 9.5}, "RPBE against r²SCAN+rVV10": {"on_each_member's_sign": {"agree": 3, "disagree": 0}, "on_each_pair's_order": {"agree": 2, "disagree": 1}, "mean_difference": 0.0767, "mean_absolute_difference_as_percent_of_the_mean_size": 37.5, "mean_absolute_difference_in_changes_between_members_as_percent_of_their_mean_size": 181.0}}}, {"quantity": "the saddle's energy from the gas, in eV", "methods_and_checks": ["A model of a step in thermal atomic layer etching. Materials and reagents are varied systematically, so this pair needn't be a known or workable etch. A star marks what is bound to the surface. Each gas is the one written molecule, though some would condense or form dimers, as those of Al and Ga do strongly. Plane-wave PAW DFT on slabs in the DFT code, with no zero-point terms. A learned potential proposed the structures, r²SCAN+rVV10 converged them, and any other method is a single point on those. This sort missed our check against the temperatures at which chlorosilanes begin to exchange Cl for F on fluoride powders, which tests only an order. Over 14 cases, the path's highest point over the free reagent in r²SCAN+rVV10 put 16 of 22 like pairs (73%) in the measured order, where the mark was 75% and chance gives 50%. No other reagent or sort of surface was tested. Si(CH₃)₄, which doesn't react, lay above SiCl₄ on 5 of the 5 fluorides that have both values, where the mark was 5 of 6. No single step's measured barrier was found. RPBE has no dispersion term, so can put a state that dispersion binds, as it does a large adsorbed molecule, far too high. The methods' agreement is therefore also counted without it. A search with twice the effort and another seed led DFT to a highest saddle or a product over 0.1 eV lower in 8 of 28 repeated cases (by up to 1.19 eV), and to another sort of outcome in 3. On bare oxides alone, it found a lower one in 4 of 7. "], "members": [{"member": "LiF(100)", "note": "F* + SiH₂Cl₂ → Cl* + SiH₂FCl. Si goes to a bridging F of the same Li atom. The Si–F bond forms before the path's start. A rough scan in DFT found no higher saddle on the way into that adduct. No path was converged up to one of its minima, so a higher saddle may lie there. In r²SCAN+rVV10 another proposed path, which the kept run didn't follow, has a saddle 0.4 eV lower. Its own record lists a doubt. Its saddle is very loose, or another motion's.", "r²SCAN+rVV10": 0.7, "HSE06-D3(BJ)": 0.48, "rev-vdW-DF2": 0.8, "RPBE": 1.28, "ωB97M-V": 0.73}, {"member": "fluorinated wurtzite ZnO(10-10), with 11.9 F per nm²", "note": "F* + SiH₂Cl₂ → Cl* + SiH₂FCl. Si goes to a bridging F of the same Zn atom. It's on the prepared surface, which can rebuild to a lower form.", "r²SCAN+rVV10": -0.12, "HSE06-D3(BJ)": -0.05, "rev-vdW-DF2": 0.1, "RPBE": 1.01, "ωB97M-V": -0.06}, {"member": "fluorinated α-Al₂O₃(0001), with 15.3 F per nm²", "note": "F* + SiH₂Cl₂ → Cl* + SiH₂FCl. Si goes to a bridging F of the same Al atom. The path also pulls the metal atom from its site. Its path ends far above the lowest product."}, {"member": "fluorinated β-Ga₂O₃(010), with 11.6 F per nm²", "note": "F* + SiH₂Cl₂ → Cl* + SiH₂FCl. Si goes to a terminal F that isn't bonded to that Ga atom. The Si–F bond forms before the path's start. Any barrier on the way into that adduct is unknown. Once the gas had left, the ligand moved to another atom. It's on the prepared surface, which can rebuild to a lower form. Its own record lists a doubt.", "r²SCAN+rVV10": -0.78, "HSE06-D3(BJ)": -0.73, "rev-vdW-DF2": -0.53, "RPBE": 0.55, "ωB97M-V": -0.76}], "agreement": {"margin": 0.03, "all methods but RPBE": {"on_each_member's_sign": {"agree": 2, "disagree": 1}, "on_each_pair's_order": {"agree": 3, "disagree": 0}}, "all methods": {"on_each_member's_sign": {"agree": 1, "disagree": 2}, "on_each_pair's_order": {"agree": 3, "disagree": 0}}, "HSE06-D3(BJ) against r²SCAN+rVV10": {"on_each_member's_sign": {"agree": 3, "disagree": 0}, "on_each_pair's_order": {"agree": 3, "disagree": 0}, "mean_difference": -0.0333, "mean_absolute_difference_as_percent_of_the_mean_size": 21.2, "mean_absolute_difference_in_changes_between_members_as_percent_of_their_mean_size": 19.6}, "rev-vdW-DF2 against r²SCAN+rVV10": {"on_each_member's_sign": {"agree": 2, "disagree": 1}, "on_each_pair's_order": {"agree": 3, "disagree": 0}, "mean_difference": 0.19, "mean_absolute_difference_as_percent_of_the_mean_size": 35.6, "mean_absolute_difference_in_changes_between_members_as_percent_of_their_mean_size": 10.1}, "ωB97M-V against r²SCAN+rVV10": {"on_each_member's_sign": {"agree": 3, "disagree": 0}, "on_each_pair's_order": {"agree": 3, "disagree": 0}, "mean_difference": 0.0367, "mean_absolute_difference_as_percent_of_the_mean_size": 6.9, "mean_absolute_difference_in_changes_between_members_as_percent_of_their_mean_size": 2.7}, "RPBE against r²SCAN+rVV10": {"on_each_member's_sign": {"agree": 1, "disagree": 2}, "on_each_pair's_order": {"agree": 3, "disagree": 0}, "mean_difference": 1.01, "mean_absolute_difference_as_percent_of_the_mean_size": 190.0, "mean_absolute_difference_in_changes_between_members_as_percent_of_their_mean_size": 50.7}}}, {"quantity": "the adsorption energy, in eV", "methods_and_checks": ["A model of a step in thermal atomic layer etching. Materials and reagents are varied systematically, so this pair needn't be a known or workable etch. A star marks what is bound to the surface. Each gas is the one written molecule, though some would condense or form dimers, as those of Al and Ga do strongly. Plane-wave PAW DFT on slabs in the DFT code, with no zero-point terms. A learned potential proposed the structures, r²SCAN+rVV10 converged them, and any other method is a single point on those. This sort missed our check against the temperatures at which chlorosilanes begin to exchange Cl for F on fluoride powders, which tests only an order. Over 14 cases, the path's highest point over the free reagent in r²SCAN+rVV10 put 16 of 22 like pairs (73%) in the measured order, where the mark was 75% and chance gives 50%. No other reagent or sort of surface was tested. Si(CH₃)₄, which doesn't react, lay above SiCl₄ on 5 of the 5 fluorides that have both values, where the mark was 5 of 6. No single step's measured barrier was found. RPBE has no dispersion term, so can put a state that dispersion binds, as it does a large adsorbed molecule, far too high. The methods' agreement is therefore also counted without it. A search with twice the effort and another seed led DFT to a highest saddle or a product over 0.1 eV lower in 8 of 28 repeated cases (by up to 1.19 eV), and to another sort of outcome in 3. On bare oxides alone, it found a lower one in 4 of 7. "], "members": [{"member": "LiF(100)", "note": "F* + SiH₂Cl₂ → Cl* + SiH₂FCl. Its own record lists a doubt.", "r²SCAN+rVV10": -0.35, "HSE06-D3(BJ)": -0.52, "rev-vdW-DF2": -0.25, "RPBE": 0.2, "ωB97M-V": -0.34}, {"member": "fluorinated wurtzite ZnO(10-10), with 11.9 F per nm²", "note": "F* + SiH₂Cl₂ → Cl* + SiH₂FCl. It's on the prepared surface, which can rebuild to a lower form.", "r²SCAN+rVV10": -0.55, "HSE06-D3(BJ)": -0.54, "rev-vdW-DF2": -0.39, "RPBE": 0.38, "ωB97M-V": -0.54}, {"member": "fluorinated α-Al₂O₃(0001), with 15.3 F per nm²", "note": "F* + SiH₂Cl₂ → Cl* + SiH₂FCl. Its own record lists a doubt.", "r²SCAN+rVV10": -0.27, "HSE06-D3(BJ)": -0.38, "rev-vdW-DF2": -0.24, "RPBE": 0.15, "ωB97M-V": -0.29}, {"member": "fluorinated β-Ga₂O₃(010), with 11.6 F per nm²", "note": "F* + SiH₂Cl₂ → Cl* + SiH₂FCl. The gas is bound as an adduct, by its Si to the surface's F. Once the gas had left, the ligand moved to another atom. It's on the prepared surface, which can rebuild to a lower form. Its own record lists a doubt.", "r²SCAN+rVV10": -0.88, "HSE06-D3(BJ)": -0.8, "rev-vdW-DF2": -0.59, "RPBE": 0.58, "ωB97M-V": -0.82}], "agreement": {"margin": 0.03, "all methods but RPBE": {"on_each_member's_sign": {"agree": 4, "disagree": 0}, "on_each_pair's_order": {"agree": 4, "disagree": 0, "too_close_to_tell": 2}}, "all methods": {"on_each_member's_sign": {"agree": 0, "disagree": 4}, "on_each_pair's_order": {"agree": 0, "disagree": 6}}, "HSE06-D3(BJ) against r²SCAN+rVV10": {"on_each_member's_sign": {"agree": 4, "disagree": 0}, "on_each_pair's_order": {"agree": 5, "disagree": 0, "too_close_to_tell": 1}, "mean_difference": -0.0475, "mean_absolute_difference_as_percent_of_the_mean_size": 18.0, "mean_absolute_difference_in_changes_between_members_as_percent_of_their_mean_size": 42.9}, "rev-vdW-DF2 against r²SCAN+rVV10": {"on_each_member's_sign": {"agree": 4, "disagree": 0}, "on_each_pair's_order": {"agree": 5, "disagree": 0, "too_close_to_tell": 1}, "mean_difference": 0.145, "mean_absolute_difference_as_percent_of_the_mean_size": 28.3, "mean_absolute_difference_in_changes_between_members_as_percent_of_their_mean_size": 41.4}, "ωB97M-V against r²SCAN+rVV10": {"on_each_member's_sign": {"agree": 4, "disagree": 0}, "on_each_pair's_order": {"agree": 6, "disagree": 0}, "mean_difference": 0.015, "mean_absolute_difference_as_percent_of_the_mean_size": 4.9, "mean_absolute_difference_in_changes_between_members_as_percent_of_their_mean_size": 11.8}, "RPBE against r²SCAN+rVV10": {"on_each_member's_sign": {"agree": 0, "disagree": 4}, "on_each_pair's_order": {"agree": 0, "disagree": 6}, "mean_difference": 0.84, "mean_absolute_difference_as_percent_of_the_mean_size": 163.9, "mean_absolute_difference_in_changes_between_members_as_percent_of_their_mean_size": 172.4}}}, {"quantity": "the reaction energy, in eV", "methods_and_checks": ["A model of a step in thermal atomic layer etching. Materials and reagents are varied systematically, so this pair needn't be a known or workable etch. A star marks what is bound to the surface. Each gas is the one written molecule, though some would condense or form dimers, as those of Al and Ga do strongly. Plane-wave PAW DFT on slabs in the DFT code, with no zero-point terms. A learned potential proposed the structures, r²SCAN+rVV10 converged them, and any other method is a single point on those. This sort missed our check against the temperatures at which chlorosilanes begin to exchange Cl for F on fluoride powders, which tests only an order. Over 14 cases, the path's highest point over the free reagent in r²SCAN+rVV10 put 16 of 22 like pairs (73%) in the measured order, where the mark was 75% and chance gives 50%. No other reagent or sort of surface was tested. Si(CH₃)₄, which doesn't react, lay above SiCl₄ on 5 of the 5 fluorides that have both values, where the mark was 5 of 6. No single step's measured barrier was found. RPBE has no dispersion term, so can put a state that dispersion binds, as it does a large adsorbed molecule, far too high. The methods' agreement is therefore also counted without it. A search with twice the effort and another seed led DFT to a highest saddle or a product over 0.1 eV lower in 8 of 28 repeated cases (by up to 1.19 eV), and to another sort of outcome in 3. On bare oxides alone, it found a lower one in 4 of 7. "], "members": [{"member": "LiF(100)", "note": "F* + SiH₂Cl₂ → Cl* + SiH₂FCl. Its own record lists a doubt.", "r²SCAN+rVV10": -0.16, "HSE06-D3(BJ)": -0.26, "rev-vdW-DF2": -0.05, "RPBE": 0.07, "ωB97M-V": -0.19}, {"member": "fluorinated wurtzite ZnO(10-10), with 11.9 F per nm²", "note": "F* + SiH₂Cl₂ → Cl* + SiH₂FCl. It's on the prepared surface, which can rebuild to a lower form.", "r²SCAN+rVV10": -0.99, "HSE06-D3(BJ)": -1.01, "rev-vdW-DF2": -0.94, "RPBE": -0.79, "ωB97M-V": -0.98}, {"member": "fluorinated α-Al₂O₃(0001), with 15.3 F per nm²", "note": "F* + SiH₂Cl₂ → Cl* + SiH₂FCl. The surface after is in the lowest form that was found with the ligand on that atom, and not the path's own. Its own record lists a doubt.", "r²SCAN+rVV10": 0.7, "rev-vdW-DF2": 0.68, "RPBE": 0.92, "HSE06-D3(BJ)": 0.59, "ωB97M-V": 0.62}, {"member": "fluorinated β-Ga₂O₃(010), with 11.6 F per nm²", "note": "F* + SiH₂Cl₂ → Cl* + SiH₂FCl. It's on the prepared surface, which can rebuild to a lower form. The surface after is in the lowest form that was found with the ligand on that atom, and not the path's own. Its own record lists a doubt.", "r²SCAN+rVV10": -0.84, "rev-vdW-DF2": -0.8, "RPBE": -0.6, "HSE06-D3(BJ)": -0.89, "ωB97M-V": -0.83}], "agreement": {"margin": 0.03, "all methods but RPBE": {"on_each_member's_sign": {"agree": 4, "disagree": 0}, "on_each_pair's_order": {"agree": 6, "disagree": 0}}, "all methods": {"on_each_member's_sign": {"agree": 3, "disagree": 1}, "on_each_pair's_order": {"agree": 6, "disagree": 0}}, "HSE06-D3(BJ) against r²SCAN+rVV10": {"on_each_member's_sign": {"agree": 4, "disagree": 0}, "on_each_pair's_order": {"agree": 6, "disagree": 0}, "mean_difference": -0.07, "mean_absolute_difference_as_percent_of_the_mean_size": 10.4, "mean_absolute_difference_in_changes_between_members_as_percent_of_their_mean_size": 5.6}, "rev-vdW-DF2 against r²SCAN+rVV10": {"on_each_member's_sign": {"agree": 4, "disagree": 0}, "on_each_pair's_order": {"agree": 6, "disagree": 0}, "mean_difference": 0.045, "mean_absolute_difference_as_percent_of_the_mean_size": 8.2, "mean_absolute_difference_in_changes_between_members_as_percent_of_their_mean_size": 7.0}, "ωB97M-V against r²SCAN+rVV10": {"on_each_member's_sign": {"agree": 4, "disagree": 0}, "on_each_pair's_order": {"agree": 6, "disagree": 0}, "mean_difference": -0.0225, "mean_absolute_difference_as_percent_of_the_mean_size": 4.8, "mean_absolute_difference_in_changes_between_members_as_percent_of_their_mean_size": 5.4}, "RPBE against r²SCAN+rVV10": {"on_each_member's_sign": {"agree": 3, "disagree": 1}, "on_each_pair's_order": {"agree": 6, "disagree": 0}, "mean_difference": 0.223, "mean_absolute_difference_as_percent_of_the_mean_size": 33.1, "mean_absolute_difference_in_changes_between_members_as_percent_of_their_mean_size": 2.3}}}]}